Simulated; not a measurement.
{"formula": "Tl4Y3NpS8", "space_group": "R-3m", "property": "Mössbauer parameters", "of": {"nucleus": "237Np"}, "method": {"name": "r²SCAN+rVV10", "program": "dft", "known_error": "In our tests its isomer shifts missed 6 measured ones by 6 mm/s on average, of a range of 92."}, "notes": ["The parameters are for atoms at rest. They are calculated with harder PAW data than usual. Velocities are for the γ ray of 59.54 keV. The coupling is eQVzz, for the ground level's tabulated quadrupole moment Q of +3886 mb (Stone, IAEA, INDC(NDS)-0833, 2021).", "The isomer shift is against NpAl₂, from the density at the nucleus by a straight line that is fitted to the measured shifts of 6 sites. So few sites, of which only one is in a metal, make the known error itself unsure. The one of Np(VI) was missed by 16 mm/s when it was left out of the fit. We haven't compared this nucleus's calculated couplings with measured ones.", "Spin–orbit coupling is left out, which can move the gradients at and beside Tl and Np. In our tests it moved some heavy elements' by next to nothing, and Bi's in Bi₂Se₃ by over half.", "The gradients are those of the magnetic state, whose order, uneven filling of the orbitals or slight distortion can give a site a gradient or an asymmetry that the structure's symmetry forbids.", "The remaining notes are on the crystal's structure and ground state.", "A partly filled 5f shell has several states in r²SCAN, and a calculation can end in one that is up to 0.1 eV per atom above the lowest, with another gap and another ranking of the magnetic orders.", "The ground state's moments on neptunium are the spins alone, without the orbital moments that spin–orbit coupling brings. The real moments on neptunium, and their order, may be quite different, or they may vanish.", "r²SCAN puts the filled 5f levels of neptunium too high and the empty ones too low, so the real gap may be much wider than r²SCAN's.", "With spin–orbit coupling a gap in r²SCAN+rVV10 is usually too narrow, so it needn't be nearer the real one than the gap without.", "r²SCAN+rVV10 can choose the wrong magnetic order, or give one to a crystal that really has none."], "caution": "The crystal's structure or ground state is in some doubt; see the notes after the results.", "values": {"sites": {"Np": {"isomer_shift_mm_per_s": 19, "quadrupole_coupling_mm_per_s": null}}}, "structure": {"cell": {"a": 8.053, "c": 22.311}, "sites": [["Tl", "3a", 0, 0, 0], ["Tl", "9e", 0.5, 0, 0], ["Y", "9d", 0.5, 0, 0.5], ["Np", "3b", 0, 0, 0.5], ["S", "6c", 0, 0, 0.2332], ["S", "18h", 0.164, 0.836, 0.0996]], "relaxed_in": "r²SCAN+rVV10", "starting_structure": "a calculated one from the Alexandria database"}, "ground_state": {"method": "r²SCAN+rVV10", "program": "dft", "energy_above_hull_meV_per_atom": 4, "magnetic_order": "antiferromagnetic"}, "notes_on_the_results": {"notes": ["At Np the calculation gives a quadrupole coupling eQVzz of +30.57 mm/s, from Vzz = +15.6 along c and η = 0.01, with Vzz in 10²¹ V/m².", "No quadrupole coupling is given as a value, since the f shell may be partly filled, and this calculation can't be relied on for which of its orbitals are filled.", "No hyperfine field is given, since at Np it usually comes mostly from the 5f electrons' orbital moment, which needs spin–orbit coupling.", "The remaining notes are on the crystal's structure and ground state.", "The ground state's band edges weren't searched for again with spin–orbit coupling, so its gap with that may be too wide."]}, "run_times": {"this_property": ["r²SCAN+rVV10 single point with electric field gradients (32 atoms, 64 k-points, spin-polarised, 800 eV cutoff): 6.1 min on 32 vCPUs (Intel Xeon)."]}}